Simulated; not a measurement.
{"formula": "Zr3Au", "space_group": "Pm-3n", "property": "relaxed structure and ground state", "method": {"name": "revPBE", "program": "dft", "in_general": "The crystal is relaxed with density functional theory in a plane-wave PAW code, using revPBE, a GGA functional, with spin. DFT starts from a learned potential's guess (PET-MAD or PET-OMat) where that lies near the starting structure, and from the starting structure too where the guess goes far. A few collinear magnetic orders are tried wherever a moment survives, and the relaxation keeps the starting symmetry unless such an order lowers it. All this is at 0 K, for perfectly ordered crystals, without zero-point energy, spin–orbit coupling, a Hubbard U or long-range dispersion forces."}, "values": {"volume_Å3_per_atom": 21.39, "density_g_per_cm3": 9.13, "formation_energy_eV_per_atom": -0.349, "band_gap_eV": 0.0, "magnetic_order": "none"}, "structure": {"cell": {"a": 5.552}, "sites": [["Zr", "6c", 0.25, 0, 0.5], ["Au", "2a", 0, 0, 0]], "relaxed_in": "revPBE", "starting_structure": "a measured one from the Crystallography Open Database", "before_relaxation": {"space_group": "Pm-3n", "cell": {"a": 5.486}, "sites": [["Zr", "6c", 0.25, 0, 0.5], ["Au", "2a", 0, 0, 0]]}}, "measured": ["Measured at an unlisted temperature: a = 5.486 Å (Zeitschrift für Metallkunde 53, 433, 1962; COD 1510331). The relaxed volume is 3.6% larger."], "notes_on_the_results": {"notes": ["Relaxed Zr₃Au: space group Pm-3n, 8 atoms in the primitive cell, 21.39 Å³ per atom, 9.13 g/cm³", "Neighbours: Zr has 10 Zr (2 at 2.78 and 8 at 3.40 Å) and 4 Au at 3.10 Å. Au has 12 Zr at 3.10 Å [icosahedron].", "Formation energy: −0.349 eV per atom, from hcp Zr (space group P6_3/mmc) and fcc Au (space group Fm-3m).", "Magnetism: no moments. No lower state came from starting with parallel or opposed spins.", "Band gap (revPBE): none, so it is a metal. The density of states at the Fermi level, averaged over about 0.1 eV, is 1.09 per eV per atom."]}, "run_times": {"this_calculation": ["revPBE single point, 14 runs: from 4 s (8 atoms, 256 k-points, light settings) to 50 s (16 atoms, 128 k-points, spin-polarised, light settings) on 4 vCPUs, summing to 3.4 min.", "revPBE single point, 2 runs (16 atoms, 128 k-points, spin-polarised, light settings): 7 to 12 s each on 16 vCPUs (AMD EPYC).", "revPBE relaxation (8 atoms, 256 k-points, 5 steps): 9 s on 4 vCPUs (Intel Xeon).", "revPBE single point with band energies (8 atoms, 256 k-points, bands at 68 k-points): 21 s on 4 vCPUs (Intel Xeon).", "Together these used 21 vCPU-minutes."]}}